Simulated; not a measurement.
{"formula": "SrRh2(SeO3)4", "space_group": "P2/m", "property": "quasiparticle band gap", "method": {"name": "G₀W₀ from r²SCAN, without phonons or spin–orbit coupling, but for the values that name the coupling", "program": "dft", "known_error": "In our tests on nine compounds of Fe, Co, Ni, Ru or Pt without moments, whose gaps are under 3 eV, G₀W₀ from r²SCAN missed the measured gap by 0.25 eV on average, and was usually too wide."}, "notes": ["For the gap with spin–orbit coupling, each band edge is moved as the coupling moves it in r²SCAN.", "Excitons absorb light below this gap: by some tens of meV in a covalent semiconductor, by up to several tenths of an eV in an oxide, and by 1 to 4 eV where molecular ions or separate groups, such as NO₂⁻ or VO₄³⁻, hold them.", "The DFT code gives the quasiparticle levels, and our own scripts extrapolate them in plane waves and k-points and interpolate them onto a denser mesh of k-points.", "Coordinates of k are in the reciprocal axes of the conventional cell."], "structure": {"cell": {"a": 7.026, "b": 5.383, "c": 7.021, "beta": 91.63}, "sites": [["Sr", "1a", 0, 0, 0], ["Rh", "1c", 0, 0, 0.5], ["Rh", "1e", 0.5, 0.5, 0], ["Se", "2m", 0.4176, 0, 0.7746], ["Se", "2n", 0.213, 0.5, 0.3995], ["O", "2m", 0.2829, 0, 0.5702], ["O", "2n", 0.4144, 0.5, 0.2734], ["O", "4o", 0.0785, 0.2587, 0.3026], ["O", "4o", 0.314, 0.2335, 0.9071]], "relaxed_in": "r²SCAN", "starting_structure": "a guess, made by putting other elements into another crystal's structure, and relaxing or resizing it with learned potentials"}, "values": {"band_gap_eV": 3.2, "gap_type": "indirect", "valence_top_at": "zone-boundary point k = (0, 0.5, 0.5)", "conduction_bottom_at": "Γ", "least_direct_gap_eV": 3.28, "least_direct_gap_at": "zone-boundary point k = (0, 0.5, 0.5)", "numerical_error_eV": 0.06, "quasiparticle_weight_at_valence_top": 0.74, "quasiparticle_weight_at_conduction_bottom": 0.76, "gap_between_the_same_states_in_r²SCAN_eV": 1.72, "gap_between_the_same_states_with_bare_exchange_eV": 12.2, "band_gap_with_spin_orbit_eV": 3.2, "least_direct_gap_with_spin_orbit_eV": 3.28}, "ground_state": {"method": "r²SCAN", "program": "dft", "energy_above_hull_meV_per_atom": 0, "band_gap_eV": 1.72, "magnetic_order": "none"}, "notes_on_the_results": {"notes": ["On 96 k-points, with the screening and the empty bands cut off at 100 eV, G₀W₀'s gap is an unconverged 3.05 eV. Extrapolating the mesh, from 12 and 96 points, changes that by 0.00 eV. Extrapolating the basis, by runs with harder PAW files and cutoffs of up to 260 eV on a coarser mesh, and by a remainder that is fitted to higher cutoffs in small cells, changes it by +0.15 eV. The numerical error is about ±0.06 eV, mostly from the basis.", "Spin–orbit coupling changes r²SCAN's gap by under 0.02 eV."]}, "run_times": {"this_property": ["G₀W₀@r²SCAN quasiparticle energies with their ground state, 4 runs (19 atoms): from 18 s (2 k-points, 693 bands, 100 eV screening cutoff) to 49 s (12 k-points, 693 bands, 100 eV screening cutoff) on 4 vCPUs, summing to 2.3 min.", "G₀W₀@r²SCAN quasiparticle energies with their ground state (19 atoms, 2 k-points, 2,617 bands, 260 eV screening cutoff): 33 s on 16 vCPUs (AMD EPYC).", "r²SCAN single point with band energies (19 atoms, 48 k-points, bands at 11 k-points): 25 s on 4 vCPUs (Intel Xeon).", "G₀W₀@r²SCAN quasiparticle energies with their ground state (19 atoms, 96 k-points, 693 bands, 100 eV screening cutoff): 2.6 min on 16 vCPUs (Intel Xeon).", "r²SCAN single point with band energies (19 atoms, 48 k-points, bands at 28 k-points): 35 s on 4 vCPUs (Intel Xeon).", "r²SCAN+SOC single point with band energies (19 atoms, 48 k-points, with a search for the band edges over many further k-points): 17 s on 16 vCPUs (AMD EPYC).", "Together these used 69 vCPU-minutes."]}}